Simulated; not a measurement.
{"formula": "SrVO3Cl", "space_group": "Pnma", "property": "relaxed structure and formation energy", "method": {"name": "r²SCAN", "program": "dft", "known_error": "On oxides and halides in our tests, it missed measured formation enthalpies by 0.07 eV per atom and volumes by 1% on average. Its competing phases and elements may have used any of our builds. Put on one zero, their energies agreed within 0.13 meV per atom in nine of ten, but about one magnetic run in fifty ended in another state."}, "notes": ["A learned potential took the relaxation's first steps, and DFT finished it. No distortion of lower symmetry was looked for, except any that an order of spins or orbitals brings, so the crystal may be unstable against one.", "The hull is built from a list of measured and predicted phases of these elements, in the same method. Most of those were relaxed by a learned potential and then loosely by DFT, which in a few left the potential's cell as it was.", "In our tests the cohesive energies of 22 transition metals missed by 0.4 eV per atom on average, and a compound carries its elements' errors in proportion.", "A label such as O1 counts that element's sites, in the structure's order.", "The formation energy is relative to fcc Sr (ferromagnetic in r²SCAN, unlike the real metal; the moments lower that metal by about 8 meV per Sr atom), bcc V, O₂ molecules and Cl₂ molecules.", "Our list of phases has no other structure of this formula, so none was compared.", "In our tests on thirteen oxides of pentavalent V, the gap in r²SCAN was from 13% narrower than the measured one to 30% wider, and more often wider."], "structure": {"cell": {"a": 10.11, "b": 5.254, "c": 6.965}, "sites": [["Sr", "4c", 0.1921, 0.25, 0.0967], ["V", "4c", 0.0416, 0.25, 0.5544], ["O", "4c", 0.1409, 0.25, 0.7346], ["O", "8d", 0.0996, 0.5075, 0.4047], ["Cl", "4c", 0.393, 0.25, 0.4321]], "relaxed_in": "r²SCAN", "before_relaxation": {"source": "a calculated one from the Materials Project", "space_group": "Pnma", "cell": {"a": 10.246, "b": 5.334, "c": 7.086}, "sites": [["Sr", "4c", 0.1887, 0.25, 0.097], ["V", "4c", 0.0377, 0.25, 0.5582], ["O", "4c", 0.1386, 0.25, 0.7386], ["O", "8d", 0.0997, 0.506, 0.4041], ["Cl", "4c", 0.3918, 0.25, 0.4327]]}}, "values": {"formation_energy_eV_per_atom": -2.844, "energy_above_hull_meV_per_atom": 0, "cohesive_energy_eV_per_atom": 5.56, "band_gap_eV": 2.32, "gap_is_direct": true, "least_direct_gap_eV": 2.32, "density_g_per_cm3": 3.99, "volume_Å3_per_atom": 15.42, "magnetic_order": "none", "dimensions_of_bonding": 3, "is_polar": false, "nearest_neighbours_Å": {"V–O": 1.61, "Sr–O": 2.57, "O–Cl": 2.99}, "neighbours": {"Sr": "7 O (5 at 2.57 to 2.80 and 2 at 3.27 Å) and 4 Cl (2 at 2.99, 1 at 3.03 and 1 at 3.10 Å)", "V": "5 O (1 at 1.61, 2 at 1.81 and 2 at 1.93 Å) [VO₅ square pyramid]", "O1": "1 V at 1.61 Å and 3 Sr (1 at 2.57 and 2 at 3.27 Å)", "O2": "2 V at 1.81 and 1.93 Å (100° apart) and 2 Sr at 2.70 and 2.80 Å", "Cl": "2 O at 2.99 Å and 4 Sr (2 at 2.99, 1 at 3.03 and 1 at 3.10 Å)"}, "shortest_distances_of_other_pairs_Å": {"V–V": 2.86, "Sr–V": 3.53}, "lowest_mixture_of_other_formulas": [{"formula": "SrV2O6", "space_group": "Pnma", "share_of_atoms": 0.75, "formation_energy_eV_per_atom": -2.821, "structure_is_from": "the Materials Project"}, {"formula": "SrCl2", "space_group": "Fm-3m", "share_of_atoms": 0.25, "formation_energy_eV_per_atom": -2.853, "structure_is_from": "the Materials Project"}], "energy_above_that_mixture_meV_per_atom": -15}, "notes_on_the_results": {"notes": ["Through its 7 O and 4 Cl, Sr shares faces with 4 Sr, edges with 4 Sr and 4 V, and corners with 2 Sr and 3 V. Through its 5 O, V shares edges with 4 Sr and 2 V, and corners with 3 Sr.", "The relaxed crystal is itself among the listed phases, one from the Materials Project, and the Materials Project or the COD lists a sample in its space group.", "No moments survive from a start with parallel spins.", "The band gap is direct, at Γ."]}, "run_times": {"relaxation_and_ground_state": ["r²SCAN single point (24 atoms, 36 k-points, spin-polarised): 30 s on 4 vCPUs (AMD EPYC).", "r²SCAN single point (24 atoms, 108 k-points): 13 s on 16 vCPUs (AMD EPYC).", "r²SCAN relaxation (24 atoms, 36 k-points, 7 steps): 11 s on 16 vCPUs (AMD EPYC).", "r²SCAN single point with band energies (24 atoms, 36 k-points, bands at 63 k-points): 12 s on 16 vCPUs (AMD EPYC).", "r²SCAN single point with band energies (24 atoms, 36 k-points, bands at 9 k-points): 27 s on 4 vCPUs (AMD EPYC).", "Together these used 13 vCPU-minutes."]}}